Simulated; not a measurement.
{"formula": "Ba6PdIn", "space_group": "C2/m", "property": "electric field gradients and quadrupole couplings", "method": {"name": "r²SCAN+rVV10", "program": "our DFT code", "known_error": "These runs use our DFT code's usual PAW data, as the ground state did."}, "notes": ["The gradients are for atoms at rest. Vzz is the tensor's principal value of largest size. A coupling is the size of eQVzz/h, for the isotope's tabulated quadrupole moment Q (Stone, IAEA, INDC(NDS)-0833, 2021). A site's number counts its element's sites in the structure's order.", "Spin–orbit coupling is left out, which can move the gradients at and beside In. In our tests it moved some heavy elements' by next to nothing, and Bi's in Bi₂Se₃ by over half.", "The gradients are those of the magnetic state, whose order, uneven filling of the orbitals or slight distortion can give a site a gradient or an asymmetry that the structure's symmetry forbids. Where it makes a site's atoms differ, the largest is given. An NQR line leaves out the hyperfine field of that order, which would split it.", "The remaining notes are on the crystal's structure and ground state.", "r²SCAN+rVV10 can give a metal moments that are too large, or that the real one lacks, and can choose the wrong order."], "caution": "Some of these results are doubtful; see the notes after them.", "values": {"sites": {"Ba1": {"Vzz_1e21_V_per_m2": -12.9, "asymmetry": 0.08, "isotope": "137Ba", "quadrupole_coupling_size_MHz": 73.7, "highest_NQR_line_MHz": 36.9}, "Ba2": {"Vzz_1e21_V_per_m2": -5.32, "asymmetry": 0.84, "isotope": "137Ba", "quadrupole_coupling_size_MHz": 30.4, "highest_NQR_line_MHz": 16.9}, "Pd": {"Vzz_1e21_V_per_m2": -1.47, "asymmetry": 0.73, "isotope": "105Pd", "quadrupole_coupling_size_MHz": 23.5, "highest_NQR_line_MHz": 6.5}, "In": {"Vzz_1e21_V_per_m2": -6.92, "asymmetry": 0.14, "Vzz_axis": "at 51° to its shortest bond (to Ba)", "isotope": "115In", "quadrupole_coupling_size_MHz": 129, "highest_NQR_line_MHz": 21.5}}}, "structure": {"cell": {"a": 8.519, "b": 13.262, "c": 7.91, "beta": 106.76}, "sites": [["Ba", "4i", 0.2673, 0, 0.7958], ["Ba", "8j", 0.1919, 0.166, 0.2578], ["Pd", "2a", 0, 0, 0], ["In", "2d", 0, 0.5, 0.5]], "relaxed_in": "r²SCAN+rVV10", "starting_structure": "a calculated one from the Alexandria database"}, "ground_state": {"method": "r²SCAN+rVV10", "program": "our DFT code", "energy_above_hull_meV_per_atom": 108, "magnetic_order": "ferromagnetic", "kind_of_order_is_decided_in_this_method": false}, "notes_on_the_results": {"notes": ["The gradient at Pd is what is left of large parts that cancel. In our repeats of gradients over 0.3 × 10²¹ V/m² that passed our other checks, our DFT code's and VASP's sizes differed by over a quarter at 3 of 36 sites of Pd.", "At Ba1, Ba2 and Pd, a coarser mesh of k-points may change the gradient by up to a quarter, or by 0.04 × 10²¹ V/m² where it is small.", "Where the asymmetry is near 1, Vzz's sign and axis say little."]}, "run_times": {"this_property": ["Our DFT code, r²SCAN+rVV10 single point with electric field gradients (8 atoms, 1,152 k-points, spin-polarised): 8.5 min on 16 vCPUs (Intel Xeon).", "Our DFT code, r²SCAN+rVV10 single point with electric field gradients on a coarser k-mesh as a check (8 atoms, 8×8×8 k-mesh, spin-polarised): 1.9 min on 16 vCPUs (Intel Xeon).", "Together these used 2.8 vCPU-hours."]}}